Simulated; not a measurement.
{"formula": "Sc6MgIr5", "space_group": "Immm", "property": "orbital make-up of the electronic states", "method": {"name": "r²SCAN, with Löwdin's projections of the states", "program": "our DFT code", "known_error": "In our tests on 61 crystals, our DFT code and VASP agreed within 0.05 eV on a centre and 1 point on a share nine times in ten, but another choice of orbitals often changes a share by 10 to 60% of itself, and typically moves a centre by 0.1 eV, or by 0.3 for an early metal's d and 0.7 for a metal's p."}, "notes": ["Our DFT code projects the states on free atoms' orbitals, made orthogonal by Löwdin's method, and our own script averages over energy, so counts and shares are approximate.", "A shell's centre is the mean energy of the middle 80% of its filled states, over all its element's atoms, and its marks are the means around their 10% and 90% points. Its count includes its share of the bonds, so a formally empty shell has one too.", "Energies are from the Fermi level, and states are counted down to −12 eV, or −17 for Sc 3d. A shell may have gaps between its marks, so its centre is a mean and needn't be a level. Weight in a distant band can pull a mark far out, and the centre too.", "Densities of states are of both spins, and are converged to about 5%, except beside narrow peaks and in dips. Those at the Fermi level are averaged over about 0.1 eV, so beside a steep edge they take in its tail.", "The rest of the states lies in shells that aren't named, such as most elements' outer s, or in no orbital, as between the atoms. Most metals' empty p shells aren't projected on, so their neighbours' counts and shares take in part of that weight.", "The d shell of Sc is wide enough to take in part of the neighbours' states, so its weight in the filled states and at the Fermi level can be too high.", "These states are calculated without spin–orbit coupling, which would split Ir 5d."], "structure": {"cell": {"a": 4.6, "b": 6.447, "c": 13.86}, "sites": [["Sc", "4g", 0, 0.261, 0], ["Sc", "8l", 0, 0.2447, 0.3288], ["Mg", "2b", 0, 0.5, 0.5], ["Ir", "2c", 0.5, 0.5, 0], ["Ir", "4i", 0, 0, 0.1624], ["Ir", "4j", 0.5, 0, 0.333]], "relaxed_in": "r²SCAN", "starting_structure": "a calculated one from the Alexandria database"}, "values": {"filled_shells": {"Sc 3d": {"electrons_per_atom": 1.9, "centre_eV": -2.56, "lower_mark_eV": -4.5, "upper_mark_eV": -0.5}, "Ir 5d": {"electrons_per_atom": 8.1, "centre_eV": -2.91, "lower_mark_eV": -4.2, "upper_mark_eV": -1.7}}, "states_at_the_fermi_level_per_eV_per_atom": 0.35, "mean_states_per_eV_per_atom_in_ranges_from_the_fermi_level": {"−1.5 to 0 eV": 0.44, "−0.3 to 0 eV": 0.44, "0 to 0.3 eV": 0.25, "0 to 1.5 eV": 0.56}, "shares_at_the_fermi_level_percent": {"Sc 3d": 43, "Ir 5d": 18, "the rest": 39}, "states_at_the_fermi_level_per_eV_per_atom_of_its_element": {"Sc 3d": 0.3, "Ir 5d": 0.15}}, "ground_state": {"method": "r²SCAN", "program": "our DFT code", "energy_above_hull_meV_per_atom": 15, "magnetic_order": "none"}, "notes_on_the_results": {"notes": ["Within 1.5 eV of the Fermi level the density of states, per eV and atom and averaged over about 0.1 eV, is highest (1.01) at the upper end of that range. Within 1.5 eV of the Fermi level it is lowest (0.15) at +0.35 eV."]}, "run_times": {"this_property": ["Our DFT code, r²SCAN single point with density of states (12 atoms, 8×8×8 k-mesh, 15×15×15 k-mesh for the density of states): 63 s on 16 vCPUs (AMD EPYC)."]}}